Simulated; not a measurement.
{"formula": "Fe4Al13", "space_group": "C2/m", "property": "sound speeds, the Debye temperature, and rough estimates of the thermal conductivity", "method": {"name": "Christoffel's equation for sound, starting from the crystal as relaxed in vdW-DF2", "program": "VASP 6.6.1", "run_in": "vdW-DF2", "by_quantity": ["Debye temperature, longitudinal speed of sound, transverse speed of sound: vdW-DF2, from the elastic constants"], "in_general": "The elastic constants, from strained cells in the ground state's own method, give the speeds and the Debye temperature. Cahill's model gives the conductivity of a glass, and Slack's formula a rough one for the crystal, with no scattering calculated and the anharmonicity guessed from Poisson's ratio. In our test on 51 measured crystals, with r²SCAN's elastic constants, Slack's was typically off by a factor of 2.6, either way. The ground state's own program gives the stresses. Our own scripts fit the elastic constants to them, and apply the published formulas."}, "caution": "Some of these results are doubtful; see the notes after them.", "values": {"longitudinal_sound_speed_of_a_polycrystal_in_km/s": 7.2, "shear_sound_speed_of_a_polycrystal_in_km/s": 4.22, "Debye_mean_of_the_sound_speeds_in_km/s": 4.67, "highest_sound_speed_in_any_direction_in_km/s": 7.58, "lowest_sound_speed_in_any_direction_in_km/s": 3.81, "acoustic_impedance_of_a_polycrystal_in_MRayl": 27.1, "Debye_temperature_from_the_elastic_constants_in_K": 565, "least_lattice_thermal_conductivity_at_300_K_by_Cahill's_model_in_W/(m_K)": 1.17, "lattice_thermal_conductivity_at_300_K_by_Slack's_formula_in_W/(m_K)": null}, "structure": {"cell": {"a": 15.582, "b": 8.141, "c": 12.584, "beta": 107.78}, "sites": [["Fe", "4i", 0.0982, 0, 0.5139], ["Fe", "4i", 0.0981, 0, 0.876], ["Fe", "4i", 0.4085, 0, 0.5108], ["Fe", "4i", 0.4143, 0, 0.1184], ["Fe", "8j", 0.1794, 0.2906, 0.2217], ["Al", "2a", 0, 0, 0], ["Al", "4h", 0, 0.2497, 0.5], ["Al", "4i", 0.0211, 0, 0.6702], ["Al", "4i", 0.175, 0, 0.2174], ["Al", "4i", 0.1959, 0, 0.7279], ["Al", "4i", 0.2584, 0, 0.5342], ["Al", "4i", 0.2619, 0, 0.9683], ["Al", "4i", 0.4132, 0, 0.7114], ["Al", "4i", 0.426, 0, 0.9197], ["Al", "4i", 0.4334, 0, 0.3262], ["Al", "8j", 0.0075, 0.2337, 0.1699], ["Al", "8j", 0.1321, 0.2138, 0.3903], ["Al", "8j", 0.137, 0.2208, 0.0213], ["Al", "8j", 0.179, 0.2789, 0.8351], ["Al", "8j", 0.1858, 0.2798, 0.6107]], "relaxed_in": "vdW-DF2", "starting_structure": "a calculated one from the Materials Project"}, "notes_on_the_results": {"notes": ["Sound, from the elastic constants by VASP's vdW-DF2: in a polycrystal 7.20 km/s lengthwise and 4.22 in shear, from a bulk modulus of 106 GPa, a shear modulus of 67.1 GPa and a density of 3.76 g/cm³. Its acoustic impedance is 27.1 MRayl.", "The three waves' speeds in km/s are 7.48, 4.24 and 4.11 along a; 7.30, 4.24 and 3.81 along b; 7.56, 4.13 and 3.84 along c. Over all directions they range from 3.81 to 7.58.", "Debye temperature: 565 K, from a mean speed of 4.67 km/s, which is over the single crystal's directions and weights the slowest waves most.", "Cahill's model gives 1.17 W/(m K) at 300 K for the conductivity that its lattice would have as a glass, which is roughly the least that it could have.", "In vdW-DF2 it is a metal, whose electrons carry and scatter heat, so Slack's estimate is left out.", "A strain moves atoms by up to 0.10 Å, so a constant may depend on the strain's size."]}, "run_times": {"this_calculation": ["The learned potential PET-OMat, finite-difference Hessian to precondition DFT's relaxation, 9 runs (51 atoms): 17 to 22 s each on 4 vCPUs, summing to 3.0 min.", "VASP, vdW-DF2 relaxation in a fixed cell for the elastic constants, 9 runs (51 atoms, 245 k-points): from 1.7 h (3 steps) to 10 h (13 steps) on 32 vCPUs, summing to 35 h.", "VASP, vdW-DF2 single point for the elastic constants (51 atoms, 245 k-points): 56 min on 32 vCPUs (AMD EPYC).", "Together these used 1156 vCPU-hours."]}}